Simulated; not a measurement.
{"formula": "Ba2Au4In3Ga", "space_group": "P-4m2", "property": "relaxed structure and formation energy", "method": {"name": "r²SCAN", "program": "our DFT code", "known_error": "On alloys and other crystals with few anions or none in our tests, it missed measured formation enthalpies by 0.05 eV per atom and volumes by 1.5% on average. Its competing phases and elements may have used any of our builds. Put on one zero, their energies agreed within 0.13 meV per atom in nine of ten, but about one magnetic run in fifty ended in another state."}, "notes": ["A learned potential took the relaxation's first steps, and DFT finished it. No distortion of lower symmetry was looked for, except any that an order of spins or orbitals brings, so the crystal may be unstable against one.", "The values with spin–orbit coupling rest on a further run, with no atom moved. All the others leave it out. In our tests on six compounds, our DFT code and VASP differed by 0.01 eV per atom on average in the coupling's effect on the formation energy.", "The hull is built from a list of measured and predicted phases of these elements, in the same method. Most of those were relaxed by a learned potential and then loosely by DFT, which in a few left the potential's cell as it was.", "In our tests the cohesive energies of 22 transition metals missed by 0.4 eV per atom on average, and a compound carries its elements' errors in proportion.", "The states at the Fermi level are averaged over about 0.1 eV.", "A label such as Au1 counts that element's sites, in the structure's order.", "The formation energy is relative to bcc Ba, fcc Au, tetragonal In and α-Ga.", "Our list of phases has no other structure of this formula, so none was compared."], "values": {"formation_energy_eV_per_atom": -0.622, "energy_above_hull_meV_per_atom": 28, "cohesive_energy_eV_per_atom": 3.4, "band_gap_eV": 0.0, "states_at_fermi_level_per_eV_per_atom": 0.54, "unenhanced_sommerfeld_coefficient_mJ_per_K2_per_mol_of_atoms": 1.28, "density_g_per_cm3": 9.58, "volume_Å3_per_atom": 25.61, "magnetic_order": "none", "formation_energy_with_spin_orbit_eV_per_atom": -0.632, "band_gap_with_spin_orbit_eV": 0.0, "states_at_fermi_level_with_spin_orbit_per_eV_per_atom": 0.52, "dimensions_of_bonding": 3, "is_polar": false, "nearest_neighbours_Å": {"Au–Ga": 2.76, "Au–In": 2.76, "Ba–In": 3.64}, "neighbours": {"Ba": "6 In (2 at 3.64 and 4 at 3.70 Å), 2 Ga at 3.64 Å and 8 Au (4 at 3.64 and 4 at 3.71 Å)", "Au1 and Au2": "4 In at 2.78 Å, 4 Au at 3.43 Å and 4 Ba at 3.64 Å", "Au3": "3 In (2 at 2.76 and 1 at 2.78 Å), 2 Ga at 2.76 Å and 4 Ba at 3.71 Å", "In1": "4 Au at 2.76 Å, 4 Ga at 3.43 Å and 4 Ba at 3.64 Å", "In2": "5 Au at 2.78 Å and 4 Ba at 3.70 Å", "Ga": "4 Au at 2.76 Å, 4 In at 3.43 Å and 4 Ba at 3.64 Å"}, "lowest_mixture_of_other_formulas": [{"formula": "BaAu2In2", "space_group": "Pnma", "share_of_atoms": 0.75, "formation_energy_eV_per_atom": -0.658, "structure_is_from": "the Materials Project"}, {"formula": "BaAu2Ga2", "space_group": "P4/nmm", "share_of_atoms": 0.25, "formation_energy_eV_per_atom": -0.625, "structure_is_by_analogy": true}], "energy_above_that_mixture_meV_per_atom": 28}, "structure": {"cell": {"a": 4.856, "c": 10.861}, "sites": [["Ba", "2g", 0, 0.5, 0.2502], ["Au", "1a", 0, 0, 0], ["Au", "1b", 0.5, 0.5, 0], ["Au", "2g", 0, 0.5, 0.6203], ["In", "1c", 0.5, 0.5, 0.5], ["In", "2g", 0, 0.5, 0.876], ["Ga", "1d", 0, 0, 0.5]], "relaxed_in": "r²SCAN", "before_relaxation": {"source": "a calculated one from the Alexandria database", "space_group": "P-4m2", "cell": {"a": 4.919, "c": 10.969}, "sites": [["Ba", "2g", 0, 0.5, 0.25], ["Au", "1a", 0, 0, 0], ["Au", "1b", 0.5, 0.5, 0], ["Au", "2g", 0, 0.5, 0.6216], ["In", "1c", 0.5, 0.5, 0.5], ["In", "2g", 0, 0.5, 0.8764], ["Ga", "1d", 0, 0, 0.5]]}}, "notes_on_the_results": {"notes": ["No lower state came from starting with parallel spins."]}, "run_times": {"relaxation_and_ground_state": ["The learned potential PET-MAD, first guess at the structure, which DFT may not use (10 atoms): 11 s on 4 vCPUs (AMD EPYC).", "Our DFT code, r²SCAN single point, 5 runs (10 atoms): from 11 s (128 k-points, light settings) to 29 s (384 k-points) on 4 vCPUs (AMD EPYC), summing to 1.7 min.", "Our DFT code, r²SCAN relaxation (10 atoms, 144 k-points, 5 steps): 29 s on 4 vCPUs (AMD EPYC).", "Our DFT code, r²SCAN single point with band energies (10 atoms, 192 k-points, bands at 101 k-points): 23 s on 16 vCPUs (AMD EPYC).", "Our DFT code, r²SCAN single point with density of states (10 atoms, 72 k-points, 576-point k-mesh for the density of states): 29 s on 4 vCPUs (AMD EPYC).", "Our DFT code, r²SCAN+SOC single point with density of states (10 atoms, 72 k-points, 576-point k-mesh for the density of states): 35 s on 16 vCPUs (AMD EPYC).", "Together these used 27 vCPU-minutes."]}}